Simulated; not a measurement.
{"step": "CoH(PF3)2* → CoH(PF3)* + PF3*", "face": "CoSi₂(111)", "about": "Part of a network of reactions for the thermal atomic layer deposition of CoSi2 on itself. The slab was cut from the crystal at rev-vdW-DF2's lattice (a = 5.349 Å), and is 10.7 Å thick, with its lowest 50% of atoms held and Si outermost. In rev-vdW-DF2 it had the lowest surface energy of 18 endings of 9 low-index faces that aren't polar, each in its smallest cell, at chemical potentials midway between those of the film's equilibria with its two neighbouring solids. In rev-vdW-DF2's tests of this slab with Cl, CO and an adatom, a finer k-mesh than the energies' moved an energy of adsorption by up to 0.02 eV (1.6%), a wider cell (where the site was the same) by 0.01 eV (1.2%), and more held layers by 0.09 eV (7.5%), where the percentages are of those energies' mean size.", "method": "Plane-wave PAW DFT in our DFT code. rev-vdW-DF2 made the structures and vibrations, from starts that learned potentials proposed, and r²SCAN+rVV10, optB88-vdW and RPBE are single points on those structures. optB88-vdW is close kin to rev-vdW-DF2, so their agreement shows little, and RPBE has no dispersion, so it binds large fragments too weakly. A star marks what is adsorbed. Each fragment is alone in its cell on a clean face, where a film that grows is crowded and rough. Energies are electronic, with no zero-point energy unless they say so. The slab is Co36Si72, with its lowest 54 atoms held, in a cell of 1.12 nm² by 27.5 Å, with a dipole correction. Its k-mesh is 2×2 shifted for structures and 3×3 shifted for energies, which are extrapolated from a Gaussian smearing of 0.2 eV. Each energy had a search for lower electronic states. rev-vdW-DF2's also tested for a magnet, and the other methods have spin only where it found one. Wavenumbers are with the slab held still, so by the reduced mass the stretch of a bond to one of its atoms is too low, by up to about half where that atom is much the lighter. Reactants and products are each at their lowest found, and apart, from runs that aren't among those timed here. Atoms count as bonded within 1.22 times the sum of their covalent radii plus 0.1 Å, and hollows of different stacking aren't told apart.", "search": "The learned potential PET-MAD began 18 scans and 40 guesses with the bonds half made, and refined the lowest, which it also tried at 24 other places. Another learned potential climbed from 32 copies of the lowest tops. DFT tried 3 of the lowest paths, and a lower one may exist. Moves between sites and conformers are taken to be faster than the step. One calculator jumped between all these structures, which is the likely cause of any warning on its trajectory's energy.", "known_errors": ["Against 15 barriers of small molecules on Ru, Rh, Ir and NiAl, derived from measurements (three are those of functionals that match molecular beams, one of them RPBE), the mean absolute error was 0.41 eV (46% of the mean size) in rev-vdW-DF2, 0.50 (55%) in r²SCAN+rVV10, 0.35 (39%) in optB88-vdW and 0.16 (18%) in RPBE. On average rev-vdW-DF2 put the 7 from the gas 0.56 eV (77%) too low, the 5 splittings on the surface 0.29 eV (31%) too low and the 3 recombinations 0.28 eV (22%) too high. In rev-vdW-DF2, 29 differences between them of over 0.2 eV (0.87 on average) were 58% off, and 86% had the right sign. So rev-vdW-DF2 missed our pass mark (0.2 eV and 25%, with differences under 50% off and 85% right in sign). RPBE met it. Trends between faces are barely tested. No measured case had a halogen, a precursor or a large ligand, or was on Mo or a silicide.", "In all 26 whole reactions that were checked against tabulated enthalpies (of metal halides, carbonyls and RuO₄), all four methods put the way from the gaseous precursor to the film too far uphill, by a mean 1.6 to 1.9 eV a molecule (47% to 57% of the mean size). Their spread doesn't show this error, and how it's shared among the steps is unknown.", "A random 162 steps were searched again on PET-MAD alone, about three times as hard and from another seed. In rev-vdW-DF2 its top was over 0.1 eV lower (about 14% of a typical barrier) in 24, and that much higher in 11. Only 10 of the lower ones were converged saddles that lead to the products, and those were at most 0.5 eV lower.", "As a test of the program alone, VASP made r²SCAN+rVV10 single points on the same structures for 1099 steps of smaller fragments without spin. Its barriers differed from our DFT code's by a mean 0.004 eV (0.6% of their mean size), and by at most 0.03."], "outcome": "The top is a saddle that was converged on DFT's forces, with a negative curvature along its mode. DFT relaxations from its two sides gave the structures before and after it. Those could stop at 0.05 eV/Å, so either may be a shelf and no true minimum.", "top_above_the_reactants_eV": {"rev-vdW-DF2": 0.65, "r²SCAN+rVV10": 0.72, "optB88-vdW": 0.65, "RPBE": 0.63, "range": "0.09 eV, 14% of their mean size (0.07 eV without RPBE)"}, "reaction_energy_eV": {"rev-vdW-DF2": -0.86, "r²SCAN+rVV10": -0.96, "optB88-vdW": -0.82, "RPBE": -1.0, "range": "0.18 eV, 20% of their mean size (0.14 eV without RPBE)", "signs": "agree"}, "rates": {"about": "By transition-state theory, at kT/h over the highest in free energy of the top and the two sides, with no tunnelling, diffusion or count of equivalent paths. Where two fragments meet, a constant is per site, and is to be multiplied by both coverages. The adsorbate's atoms vibrate harmonically on a rigid slab, with imaginary modes and those under 50 cm⁻¹ raised to that, which understates the entropy of what is loosely bound.", "°C": [200, 300, 400], "forward": {"rev-vdW-DF2_zero_point_change_to_the_top_eV": -0.01, "rev-vdW-DF2_prefactor_over_the_top_at_300_°C_per_s": "2.3e+12", "log10_rate_constant_per_s": {"rev-vdW-DF2": [5.5, 6.7, 7.5], "r²SCAN+rVV10": [4.8, 6.1, 7.1], "optB88-vdW": [5.5, 6.7, 7.5], "RPBE": [5.7, 6.9, 7.7], "range": [0.9, 0.8, 0.6], "range_without_RPBE": [0.7, 0.6, 0.4]}}, "backward": {"rev-vdW-DF2_zero_point_change_to_the_top_eV": -0.01, "rev-vdW-DF2_prefactor_over_the_top_at_300_°C_per_s": "2.8e+12", "log10_rate_constant_per_s": {"rev-vdW-DF2": [-3.6, -0.8, 1.2], "r²SCAN+rVV10": [-5.3, -2.2, 0.0], "optB88-vdW": [-3.1, -0.4, 1.5], "RPBE": [-4.8, -1.8, 0.3], "range": [2.2, 1.8, 1.5], "range_without_RPBE": [2.2, 1.8, 1.5]}}}, "in_rev-vdW-DF2": {"apart": {"CoH(PF3)2*": "Co to 3 Co and 4 Si; H to 1 Co", "CoH(PF3)*": "Co to 3 Co and 4 Si; H to 1 Co", "PF3*": "P to 1 Co"}, "along_the_path": {"before": {"eV_against_the_top_on_the_structures_mesh": -0.65, "parting_Co1–P3_Å": 2.09, "bonded": "Co to 3 Co and 4 Si; H to 1 Co"}, "top": {"eV_against_the_top_on_the_structures_mesh": 0.0, "parting_Co1–P3_Å": 2.61, "bonded": "Co to 3 Co and 4 Si; P to 1 Si; H to 1 Co"}, "after": {"eV_against_the_top_on_the_structures_mesh": -0.55, "parting_Co1–P3_Å": 4.46, "bonded": "Co to 3 Co and 4 Si; H to 1 Co"}}, "at_the_top": {"bonds_to_the_slab_Å": {"Co1–Si(s)": [2.34, 2.36, 2.44, 2.52], "Co1–Co(s)": [2.6, 2.68, 2.75], "P3–Si(s)": [2.32], "H10–Co(s)": [1.65]}, "own_bonds_Å": {"Co1–P3": 2.61, "F2–P3": 1.58, "P3–F4": 1.58, "P3–F5": 1.6, "Co1–P7": 2.07, "F6–P7": 1.58, "P7–F8": 1.58, "P7–F9": 1.58, "Co1–H10": 1.69}, "bader_charge_e": -0.64, "bader_charges_e": {"Co1": -0.08, "F2": -0.8, "P3": 2.06, "F4": -0.79, "F5": -0.8, "F6": -0.79, "P7": 2.35, "F8": -0.79, "F9": -0.81}, "work_function_eV": {"clean": 5.15, "with_it": 5.35}, "d_band_centre_of_the_bonded_atoms_when_clean_eV": -1.26, "largest_move_of_a_slab_atom_Å": 0.13, "wavenumbers_cm-1": "67i 26 31 41 69 76 117 122 135 152 171 184 218 231 292 332 352 359 375 439 466 499 730 777 806 820 841 842 935 1318", "structure_Å": "Co1 0.00 0.00 0.93; F2 1.94 -1.46 2.89; P3 0.66 -2.15 2.26; F4 -0.41 -2.04 3.42; F5 1.16 -3.61 2.66; F6 -1.47 0.78 3.59; P7 -0.16 1.01 2.73; F8 0.89 0.85 3.90; F9 -0.19 2.59 2.73; H10 -1.42 -0.91 1.03; Si(s) 0.06 -0.06 -1.51; Co(s) -1.77 -1.19 -0.56; Co(s) 1.91 -1.15 -0.68; Co(s) 0.05 2.10 -0.73; Si(s) 0.10 -2.35 0.02; Si(s) -1.86 1.09 0.02; Si(s) 1.95 1.03 0.08"}}, "run_times": ["a search for a fragment's poses with the learned potential PET-MAD (118 atoms): 1,140 s on 16 vCPUs (AMD EPYC).", "a search for a step's saddles with the learned potential PET-MAD (118 atoms): 1,267 s on 16 vCPUs (Intel Xeon).", "rev-vdW-DF2 search for a saddle and its ends in our DFT code, with the learned potential PET-MAD choosing the steps, 3 runs (118 atoms): 433 to 1,896 s each on 16 vCPUs (AMD EPYC, Intel Xeon).", "rev-vdW-DF2 relaxation of a slab in our DFT code (108 atoms): 32 s on 16 vCPUs (AMD EPYC).", "rev-vdW-DF2 single point on a slab in our DFT code, with a search for lower electronic states, 3 runs (108 to 118 atoms): 19 to 547 s each on 16 vCPUs (AMD EPYC, Intel Xeon).", "r²SCAN+rVV10 single point on a slab in our DFT code, with a search for lower electronic states, 2 runs (108 to 118 atoms): 115 to 230 s each on 16 vCPUs (AMD EPYC).", "optB88-vdW single point on a slab in our DFT code, with a search for lower electronic states, 2 runs (108 to 118 atoms): 45 to 200 s each on 16 vCPUs (AMD EPYC, Intel Xeon).", "RPBE single point on a slab in our DFT code, with a search for lower electronic states, 2 runs (108 to 118 atoms): 34 to 47 s each on 16 vCPUs (AMD EPYC).", "searches for saddles and their ends with a learned potential, and not DFT (118 atoms): 24 s on one shared H100.", "rev-vdW-DF2 force constants of an adsorbate by finite differences in our DFT code, 2 runs (118 atoms): 452 to 614 s each on 16 vCPUs (AMD EPYC)."]}